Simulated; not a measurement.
{"film": "amorphous ZrSiO₄", "guest": "Cr", "charge": "+2", "method": "Plane-wave PAW DFT in our DFT code, at Γ, in fixed periodic cells with one added atom of the guest. Many starts were proposed by a learned potential, and r²SCAN found every structure here, with a cutoff of 330 eV, coarse grids and a held total spin. Energies are single points at those structures, with a free spin and the program's search for lower electronic states, in r²SCAN, r²SCAN+rVV10 and PBEsol at 570 eV, and in HSE06 and DD-PBE0 at 510 eV. (The cutoffs are smooth, and the program's warnings quote their upper ends, 10% higher.) Another method may prefer another site, spin or path than r²SCAN's. DD-PBE0 is PBE0 with 1/ε∞ of exact exchange, here 0.3. A full shell with a wide gap was tested for a magnetic state only in r²SCAN. There is no spin–orbit coupling, and no thermal or zero-point term. A cell's highest filled and lowest empty Kohn–Sham levels are given where they lie at the guest, shifted for its images, which can put them outside the gap.", "cells": "The film is modelled by 6 periodic cells, with no surface, which were chosen from 8 for a low energy, a wide gap and few dangling bonds. First the learned potential PET-MAD-S 1.6 quenched them from the melt at a median rate of about 70 K/ps, with springs to keep hot anions from pairing. r²SCAN, in an earlier build of our DFT code, then aged each by keeping whichever of over 100 local disturbances lowered it, and r²SCAN+rVV10 relaxed it to zero stress. This record uses 2 of them.", "check_against_measurements": "This film and charge haven't been checked. In the method's main check, which it missed, singly charged ions' barriers in SiO₂ and As₂Se₃ were about a quarter too low. Six looser comparisons were from 56% too low to 31% too high, and four disputed or doubtful measurements were missed by factors of 2 to 9.", "known_errors": "Cells' barriers scatter by a median 21% of their mean. A missed chain leaves a barrier too high, and a missed site too low. Searched twice as hard from another seed, 11 barriers under 2.8 eV moved by a mean of 7% (37% at worst). Higher ones are usually too high: 11 moved by a mean of 12% (39% at worst), mostly downwards. The RPA, at r²SCAN's structures, differed from 113 full shells' barriers by a mean of 4%, and VASP's r²SCAN from 14 barriers by 1%. In cells four times as large, 9 barriers at charge +1 moved by a mean of 1.4%, and 3 other saddles weren't found again. Real films have rarer and deeper traps, and other defects, than a few small cells do.", "film_alone": {"atoms_in_a_cell": {"O": 72, "Si": 18, "Zr": 18}, "density_g_per_cm3": 3.84, "r²SCAN_permittivity_at_Γ_as_a_median_of_three_cells": {"static": 10.43, "optical": 3.29}, "gap_at_Γ_eV": {"r²SCAN": 4.34, "r²SCAN+rVV10": 4.32, "PBEsol": 3.81, "HSE06": 5.51, "DD-PBE0": 6.78}}, "definitions": "A cell's barrier is the highest top on the lowest chain of hops found that takes the guest from its lowest site to a site at least 10 Å away, and counts from the lowest site. The search, in r²SCAN, pulled the guest from the low sites in many directions, ran elastic bands between some of them, converged the saddles that mattered, and relaxed to both sides of each. The other methods were run only at the first site and r²SCAN's one or two highest tops, so they can miss their own highest. It's that atom's own barrier, with no field and no other defect. The charge is the whole cell's, and the barrier has no correction for its images. The film's strain energy is that of its atoms as they stand, with the guest taken away, over the untouched film. Its lasting change compares the last site with the first, each emptied and relaxed. Two of the film's atoms count as bonded up to 0.33 Å over their covalent radii's sum, unless both are Si, Ge, B or P and they share two or more N, O or C neighbours. A bond is listed as broken or made only if their distance also changes by over 0.5 Å, and a metal's contacts with metals, Si or Ge aren't listed.", "this_charge's_mean_energy_over_the_stablest_at_mid-gap_eV": {"r²SCAN": 0.0, "HSE06": 0.0}, "mean_barrier_eV": {"r²SCAN": 2.02, "r²SCAN+rVV10": 2.0, "PBEsol": 1.77, "HSE06": 2.09, "DD-PBE0": 2.14}, "methods_spread_percent_of_r²SCAN's": 18, "methods_agree_on_the_cells'_order": true, "rates": {"about": "log₁₀ of the rate a second of such a move, from each method's mean barrier, with an assumed prefactor of 10¹³ a second, no field, and the film and the charge unchanged. An error of 0.2 eV is 1.5 powers of ten at 400 °C.", "100 °C": {"r²SCAN": -14.3, "r²SCAN+rVV10": -14.0, "PBEsol": -10.9, "HSE06": -15.2, "DD-PBE0": -15.9, "r²SCAN's_slowest_and_fastest_cells": [-16.3, -12.3]}, "400 °C": {"r²SCAN": -2.1, "r²SCAN+rVV10": -2.0, "PBEsol": -0.3, "HSE06": -2.6, "DD-PBE0": -3.0, "r²SCAN's_slowest_and_fastest_cells": [-3.2, -1.0]}}, "by_cell": {"cell 1": {"search": "257 pulls and 8 bands met 98 sites and 21 converged saddles, in 9,051 force calls, of which the last 3,885 gained little or nothing.", "barrier_eV": {"r²SCAN": 1.87, "r²SCAN+rVV10": 1.87, "PBEsol": 1.68, "HSE06": 1.88, "DD-PBE0": 1.91}, "r²SCAN": {"lowest_site": {"film's_bonds_changed": {"broken": {"Zr–O": 1}, "made": {"Zr–O": 3}}, "neighbours_Å": "O 1.94, O 2.03, O 2.09, O 2.09, O 2.38", "guest's_Bader_charge_e": 1.46, "cell's_moment_μB": 4.0, "guest's_Hirshfeld_moment_μB": 3.59, "highest_filled_level": {"over_the_film's_valence_edge_eV": 1.99, "share_on_the_guest": 0.81}, "film's_strain_energy_eV": 2.29, "atoms_within_3.6_Å_of_the_guest_xyz": "O 0.74 1.02 1.48; O 1.76 0.53 -0.87; O -1.85 -0.16 0.95; O -0.22 -0.61 -1.99; O 0.01 -2.21 0.88; Si 1.28 -0.04 -2.33; Zr -1.05 1.61 2.47; Zr 2.63 1.56 0.96; O -1.21 2.91 0.71; Si -3.23 -0.44 0.02; O -2.79 -1.53 -1.12; Si 0.81 -3.33 0.05; Zr -1.52 -2.09 2.28; O 2.16 -2.67 -0.50; Zr -1.40 -2.30 -2.30"}, "highest_top": {"distance_from_the_lowest_site_Å": 3.2, "film's_bonds_changed_since_then": {"broken": {"Zr–O": 3}, "made": {"Zr–O": 1}}, "neighbours_Å": "O 1.96, O 2.00, O 2.02, O 2.08", "guest's_Bader_charge_e": 1.44, "cell's_moment_μB": 4.0, "guest's_Hirshfeld_moment_μB": 3.53, "highest_filled_level": {"over_the_film's_valence_edge_eV": 1.56, "share_on_the_guest": 0.77}, "lowest_empty_level": {"over_the_film's_valence_edge_eV": 3.4, "share_on_the_guest": 0.54}, "film's_strain_energy_eV": 2.63, "atoms_within_3.6_Å_of_the_guest_xyz": "O -1.37 1.36 -0.32; O 1.85 -0.78 0.01; O -0.76 -1.87 -0.02; O 0.99 0.96 1.56; Si 2.15 -0.20 1.52; O -1.01 -0.32 -2.44; Si -1.94 0.89 -1.80; Zr 1.17 -2.59 -0.66; Zr -0.53 2.55 1.51; O 1.07 2.07 -2.11; Si -2.21 -2.45 0.50; O 1.90 -1.37 2.62; O -2.98 -1.37 1.37; O 0.08 -2.68 -2.35"}, "hops": [{"top_eV": 0.35, "neighbours_at_the_top_Å": "O 1.96, O 2.00, O 2.02, O 2.28, O 2.48", "next_site_eV": 0.14, "neighbours_there_Å": "O 1.97, O 1.99, O 2.00, O 2.09", "guest_moves_Å": 1.5, "film's_largest_move_Å": 0.5, "lesser_sites_passed": 1}, {"top_eV": 1.87, "neighbours_at_the_top_Å": "O 1.96, O 2.00, O 2.02, O 2.08", "next_site_eV": 1.57, "neighbours_there_Å": "O 2.01, O 2.01, O 2.07, O 2.18, O 2.37", "guest_moves_Å": 2.6, "film's_largest_move_Å": 0.6, "lesser_sites_passed": 1}, {"top_eV": 1.78, "neighbours_at_the_top_Å": "O 1.94, O 2.02, O 2.05, O 2.10", "next_site_eV": 0.85, "neighbours_there_Å": "O 2.00, O 2.15, O 2.23, O 2.25, O 2.52", "guest_moves_Å": 4.4, "film's_largest_move_Å": 0.6, "lesser_sites_passed": 2}, {"top_eV": 1.77, "neighbours_at_the_top_Å": "O 2.03, O 2.03, O 2.23, O 2.50, O 2.54", "next_site_eV": 1.12, "neighbours_there_Å": "O 2.00, O 2.02, O 2.07, O 2.12", "guest_moves_Å": 3.5, "film's_largest_move_Å": 0.8, "lesser_sites_passed": 2}, {"top_eV": 1.54, "neighbours_at_the_top_Å": "O 2.05, O 2.12, O 2.37, O 2.46, O 2.55", "next_site_eV": 0.84, "neighbours_there_Å": "O 1.98, O 2.19, O 2.22, O 2.23", "guest_moves_Å": 1.8, "film's_largest_move_Å": 0.6}], "film's_bonds_changed_at_the_end": {"broken": {"Zr–O": 3}}, "lasting_change_in_the_film_eV": 0.0}}, "cell 2": {"search": "181 pulls and 9 bands met 85 sites and 11 converged saddles, in 5,449 force calls, of which the last 3,960 gained little or nothing.", "barrier_eV": {"r²SCAN": 2.17, "r²SCAN+rVV10": 2.13, "PBEsol": 1.86, "HSE06": 2.3, "DD-PBE0": 2.36}, "r²SCAN": {"lowest_site": {"film's_bonds_changed": "none", "neighbours_Å": "O 1.90, O 1.96, O 2.04, O 2.44", "guest's_Bader_charge_e": 1.47, "cell's_moment_μB": 4.0, "guest's_Hirshfeld_moment_μB": 3.64, "highest_filled_level": {"over_the_film's_valence_edge_eV": 1.02, "share_on_the_guest": 0.81}, "lowest_empty_level": {"over_the_film's_valence_edge_eV": 3.32, "share_on_the_guest": 0.61}, "film's_strain_energy_eV": 2.06, "atoms_within_3.6_Å_of_the_guest_xyz": "O -0.40 0.27 1.83; O 0.92 1.73 -0.05; O 1.20 -0.24 -1.63; O -1.04 -1.46 -1.66; Si -0.06 -0.52 -2.58; O 2.51 -0.06 1.17; Zr 2.81 0.82 -0.76; Si 0.93 2.99 0.94; O -0.84 0.74 -3.16; Zr 1.14 0.50 3.16"}, "highest_top": {"distance_from_the_lowest_site_Å": 4.7, "film's_bonds_changed_since_then": {"broken": {"Zr–O": 3}, "made": {"Zr–O": 2}}, "neighbours_Å": "O 1.90, O 2.18, O 2.20, O 2.24, O 2.43", "guest's_Bader_charge_e": 1.47, "cell's_moment_μB": 4.0, "guest's_Hirshfeld_moment_μB": 3.58, "highest_filled_level": {"over_the_film's_valence_edge_eV": 1.33, "share_on_the_guest": 0.79}, "lowest_empty_level": {"over_the_film's_valence_edge_eV": 2.99, "share_on_the_guest": 0.67}, "film's_strain_energy_eV": 3.07, "atoms_within_3.6_Å_of_the_guest_xyz": "O -1.77 -0.68 -0.04; O 0.55 -1.67 1.29; O 1.85 0.54 -1.05; O -1.21 1.86 -0.29; O 1.42 0.65 1.86; O 0.44 -2.48 -1.07; O -0.99 0.70 -2.48; Si 0.98 -0.73 2.60; Zr 0.41 1.93 -2.09; Zr -1.55 -2.42 0.84; Zr -2.76 0.56 -1.50; O 1.16 2.98 -0.04; Zr 2.67 1.67 0.65; O -0.48 -0.55 3.32"}, "hops": [{"top_eV": 1.57, "neighbours_at_the_top_Å": "O 1.87, O 2.08, O 2.17", "next_site_eV": 0.88, "neighbours_there_Å": "O 1.92, O 1.94, O 1.96", "guest_moves_Å": 3.2, "film's_largest_move_Å": 0.9, "lesser_sites_passed": 2}, {"top_eV": 2.17, "neighbours_at_the_top_Å": "O 1.90, O 2.18, O 2.20, O 2.24, O 2.43", "next_site_eV": 0.72, "neighbours_there_Å": "O 1.97, O 2.00, O 2.03, O 2.04, O 2.41", "guest_moves_Å": 3.5, "film's_largest_move_Å": 0.6, "lesser_sites_passed": 2}, {"top_eV": 1.62, "neighbours_at_the_top_Å": "O 1.94, O 1.96, O 2.00, O 2.38", "next_site_eV": 1.23, "neighbours_there_Å": "O 1.98, O 2.05, O 2.08, O 2.09, O 2.36", "guest_moves_Å": 2.7, "film's_largest_move_Å": 1.1, "lesser_sites_passed": 2}, {"top_eV": 2.04, "neighbours_at_the_top_Å": "O 1.97, O 1.97, O 2.02, O 2.35", "next_site_eV": 1.29, "neighbours_there_Å": "O 1.95, O 1.96, O 2.00, O 2.05", "guest_moves_Å": 1.7, "film's_largest_move_Å": 1.2, "lesser_sites_passed": 1}, {"top_eV": 1.78, "neighbours_at_the_top_Å": "O 1.97, O 2.03, O 2.06, O 2.09, O 2.26, O 2.64", "next_site_eV": 0.74, "neighbours_there_Å": "O 1.95, O 2.04, O 2.06, O 2.13, O 2.42", "guest_moves_Å": 2.8, "film's_largest_move_Å": 0.9, "lesser_sites_passed": 1}, {"top_eV": 1.41, "top_is": "the highest point of a pull or a band, as no saddle converged", "neighbours_at_the_top_Å": "O 1.92, O 1.98, O 1.99, O 2.30", "next_site_eV": 0.97, "neighbours_there_Å": "O 1.96, O 1.98, O 2.03, O 2.20, O 2.20", "guest_moves_Å": 1.9, "film's_largest_move_Å": 1.0, "lesser_sites_passed": 1}], "film's_bonds_changed_at_the_end": {"broken": {"Zr–O": 1}}, "lasting_change_in_the_film_eV": 0.0}}}, "run_times": ["further relaxations at one charge, in r²SCAN at the searches' cutoff, in our DFT code, 2 runs (109 atoms): 141 to 146 s each on one H100.", "a stretch of the search for hops, in r²SCAN at the searches' cutoff, in our DFT code, 2 runs (109 atoms): 1,163 to 2,070 s each on one H100.", "single points in r²SCAN, with the search for lower states, in our DFT code, 7 runs (108 to 109 atoms): 86 to 719 s each on 8 vCPUs (AMD EPYC 9755).", "single points in r²SCAN, then r²SCAN+rVV10, then PBEsol, with the search for lower states, in our DFT code, 6 runs (109 atoms): 205 to 444 s each on 8 vCPUs (AMD EPYC 9755).", "single points in HSE06, then DD-PBE0, with the search for lower states, in our DFT code, 6 runs (109 atoms): 30 to 46 s each on one H100.", "relaxations of the film with the guest taken out, in r²SCAN at the searches' cutoff, in our DFT code, 2 runs (108 atoms): 282 to 290 s each on 4 vCPUs (AMD EPYC 9755).", "bands that could complete a lower chain, in r²SCAN at the searches' cutoff, in our DFT code (109 atoms): 79 s on one H100."]}